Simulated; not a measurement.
{"formula": "CaLaRh2Ga4", "space_group": "Amm2", "property": "optical response and colour of a metal", "method": {"name": "r²SCAN", "program": "dft", "known_error": "In our tests on 21 metals, its reflectance near 633 nm missed the measured one by 4 percentage points in the median, but by 19 to 28 in copper, TiN and AuAl₂, and in an earlier test by 38 in VN."}, "notes": ["The spectrum is that of independent particles, without local fields or spin–orbit coupling. The free electrons' damping isn't calculated, but taken as 0.1 eV. The transitions between bands are smeared by 0.1 eV, and their lifetimes, which would smooth peaks and dips, are left out.", "A reflectance is a flat surface's at normal incidence, and the colour is that of its mirror reflection in daylight. They and ε are means over polarisations. The film is free-standing and has that mean ε, and the sunlight is AM1.5G. The sphere is far smaller than the wavelength, and a value for a range is a mean over photon energy.", "r²SCAN misplaces the f levels of La, so the transitions from or to them are unreliable.", "The lowest plasmon is taken as the first energy at which ε₁ rises through zero with an ε₂ under 2, or under 5 if that zero is sharp. The strongest peak of energy loss can lie far higher. Over 8 eV ε₁ often grazes zero, so the plasmon can be many eV wide, and another zero could have counted. Its energy hasn't been tested against measurement."], "values": {"unscreened_plasma_energy_of_free_electrons_eV": 4.12, "least_unscreened_plasma_energy_over_polarisations_eV": 3.78, "polarisation_of_plasmon_and_onset": "along b", "lowest_plasmon_eV": 13.74, "interband_onset_eV": null, "reflectance_percent": {"450 nm": 47, "550 nm": 49, "633 nm": 53, "650 nm": 55}, "permittivity_at_633_nm": {"ε1": -2.2, "ε2": 14}, "interband_ε2": {"0.5 eV": 66, "0.75 eV": 46, "1 eV": 29, "1.25 eV": 30, "1.5 eV": 21, "2 eV": 14, "3 eV": 13, "5 eV": 6.4}, "plasmonic_quality_−ε1/ε2_at_633_nm": 0.16, "colour_CIELAB": {"L*": 76, "a*": 2, "b*": 2, "C*": 3}, "sunlight_absorbed_by_an_opaque_piece_percent": 41, "daylight_through_a_10_nm_film_percent": 31, "width_of_hyperbolic_range_eV": 0.0, "absorption_of_a_small_sphere_in_water_um2_per_um3": {"400 to 700 nm": 19, "700 to 1350 nm": 5.7}, "mean_interband_ε2_from_800_to_2500_nm": 36}, "structure": {"cell": {"a": 7.296, "b": 4.186, "c": 10.24}, "sites": [["Ca", "2a", 0, 0, 0], ["La", "2b", 0.5, 0, 0.1221], ["Rh", "2a", 0, 0, 0.2761], ["Rh", "2b", 0.5, 0, 0.8534], ["Ga", "4c", 0.1892, 0, 0.7218], ["Ga", "4c", 0.2978, 0, 0.4027]], "relaxed_in": "r²SCAN", "starting_structure": "a calculated one from the Open Quantum Materials Database"}, "ground_state": {"method": "r²SCAN", "program": "dft", "energy_above_hull_meV_per_atom": 37, "magnetic_order": "none"}, "notes_on_the_results": {"notes": ["The free electrons' plasma energy is 4.12 eV (4.0 along a, 4.5 along b and 3.8 along c). The plasmon is given for light polarised along b, where the crystal conducts best. That polarisation's ε₁ first rises through zero at 4.77 eV, but with an ε₂ of 7.0 that is too damped to count as a plasmon. The lowest zero that is sharp, or has little loss, is the plasmon at 13.74 eV.", "For light polarised along b, the ε₂ of the transitions between bands is already over 1 at 0.3 eV, the lowest energy that is looked at, so no onset is given. A clear window, in which it stays under 1 just above the plasmon, is looked for only where the plasmon lies under 5 eV.", "At 633 nm, by axis, ε is −3.0 + 10i along a, −6.9 + 14i along b and 3.2 + 18i along c. Depending on the polarisation, it reflects 50% along a, 60% along b and 49% along c, a contrast of 10 points by the unrounded values.", "The absorption of a small sphere of it in water has no strong, clear peak between 0.5 and 5 eV, but rises to 75 μm² per μm³ by 5 eV. The sphere's plasmon needs ε₁ near −3.5 and a small ε₂.", "From 1.43 eV to 3.82 eV, ε₁ is negative for one polarisation and positive for another, and that is the widest of several such stretches. But to count as hyperbolic it has to be larger in size than ε₂ in both, and no such range is 0.05 eV wide. Within that stretch it comes nearest at 3.32 eV, where ε is 2.7 + 12i along a, −1.5 + 9.0i along b and −6.3 + 13i along c."]}, "run_times": {"this_property": ["r²SCAN single point with independent-particle optics (8 atoms, 432 k-points, 216-point k-mesh for the optics, 128 bands, k·p interpolation between the k-points): 2.2 min on 4 vCPUs (AMD EPYC)."]}}